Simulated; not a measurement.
{"formula": "C5H12N2O", "space_group": "C2/c", "property": "relaxed structure and formation energy", "method": {"name": "r²SCAN+rVV10", "program": "dft", "known_error": "On molecular and organic crystals with hydrogen in our tests, none with a Hubbard U, it put 14 formation energies 0.1 eV per atom below their measured enthalpies, and made volumes 5% too small, on average. Its competing phases and elements may have used any of our builds. Put on one zero, their energies agreed within 0.13 meV per atom in nine of ten, but about one magnetic run in fifty ended in another state."}, "notes": ["The hull is built from a list of measured and predicted phases of these elements, in the same method. Most of those were relaxed by a learned potential and then loosely by DFT, which in a few left the potential's cell as it was.", "The formation energy leaves out zero-point energy, which matters with so much hydrogen.", "The cohesive energy is relative to free atoms, and not to free molecules.", "An organic compound can lie far above the hull and still keep, since its bonds change only over high barriers.", "The groups are judged by their atoms' distances, and leave out bonds to metals.", "A label such as C1 counts that element's sites, in the structure's order.", "The formation energy is relative to graphite, H₂ molecules, O₂ molecules and N₂ molecules.", "In a crystal of molecules, the gap in r²SCAN+rVV10 was typically 35 to 45% narrower than by G₀W₀ in our tests."], "values": {"formation_energy_eV_per_atom": -0.248, "energy_above_hull_meV_per_atom": 126, "cohesive_energy_eV_per_atom": 4.2, "band_gap_eV": 4.98, "gap_is_direct": false, "least_direct_gap_eV": 5.11, "density_g_per_cm3": 1.29, "volume_Å3_per_atom": 7.49, "magnetic_order": "none", "covalent_groups_of_non_metals_per_formula_unit": {"C5H12N2O": 1}, "dimensions_of_bonding": 0, "is_polar": false, "nearest_neighbours_Å": {"C–H": 1.08, "C–O": 1.24, "C–N": 1.37}, "neighbours": {"C1": "1 O at 1.24 Å and 2 N at 1.37 Å", "C2 and C3": "3 H at 1.08 to 1.10 Å and 1 N at 1.45 to 1.46 Å", "H1, H2, H3, H4, H5 and H6": "1 C at 1.08 to 1.10 Å", "O": "1 C at 1.24 Å", "N": "3 C (1 at 1.37, 1 at 1.45 and 1 at 1.46 Å)"}, "lowest_mixture_of_other_formulas": [{"formula": "NH3·H2O", "space_group": "Pbca", "share_of_atoms": 0.35, "formation_energy_eV_per_atom": -0.675}, {"formula": "CH4", "space_group": "I-43m", "share_of_atoms": 0.25, "formation_energy_eV_per_atom": -0.258, "structure_is_from": "the Materials Project"}, {"formula": "NH3", "space_group": "P2_13", "share_of_atoms": 0.2, "formation_energy_eV_per_atom": -0.365, "structure_is_from": "the Materials Project"}, {"formula": "C", "share_of_atoms": 0.2}], "energy_above_that_mixture_meV_per_atom": 126}, "measured": ["Measured at 200 K: a = 10.630 Å, b = 6.260 Å, c = 9.968 Å and β = 93.03° (Frampton and Parkes, Acta Crystallographica C, 1996; COD 2005729). The relaxed volume is 9.6% smaller. In the measured cell, the relaxed fractional coordinates put every atom but H within 0.08 Å of its measured place, and every H within 0.26 Å. A measured place of H is often rough, above all where it was found with X-rays, which hardly see H and put it too near the atom that it is bonded to.", "Measured: volume 8.28 Å³/atom (200 K, diffraction)."], "structure": {"cell": {"a": 10.141, "b": 6.186, "c": 9.6, "beta": 95.9}, "sites": [["C", "4e", 0, 0.0165, 0.25], ["C", "8f", 0.0503, 0.3068, 0.6092], ["C", "8f", 0.1902, 0.0133, 0.1158], ["H", "8f", 0.0445, 0.3639, 0.8628], ["H", "8f", 0.0434, 0.2863, 0.4954], ["H", "8f", 0.1244, 0.4308, 0.6404], ["H", "8f", 0.1637, 0.0472, 0.0042], ["H", "8f", 0.2109, 0.1656, 0.1703], ["H", "8f", 0.2208, 0.4121, 0.3742], ["O", "4e", 0, 0.2169, 0.25], ["N", "8f", 0.0848, 0.1004, 0.6762]], "relaxed_in": "r²SCAN+rVV10", "before_relaxation": {"source": "a measured one from the Crystallography Open Database", "space_group": "C2/c", "cell": {"a": 10.63, "b": 6.26, "c": 9.968, "beta": 93.03}, "sites": [["C", "4e", 0, 0.0113, 0.25], ["C", "8f", 0.0529, 0.3034, 0.6122], ["C", "8f", 0.1872, 0.0125, 0.1225], ["H", "8f", 0.0259, 0.3563, 0.8655], ["H", "8f", 0.0526, 0.2809, 0.5114], ["H", "8f", 0.1155, 0.4136, 0.6356], ["H", "8f", 0.1678, 0.0542, 0.029], ["H", "8f", 0.2092, 0.139, 0.1716], ["H", "8f", 0.2371, 0.417, 0.3763], ["O", "4e", 0, 0.2072, 0.25], ["N", "8f", 0.0854, 0.1035, 0.6811]]}}, "notes_on_the_results": {"notes": ["DFT reaches this structure both by itself and after a learned potential has taken the relaxation's first steps. No distortion of lower symmetry was looked for, except any that an order of spins or orbitals brings, so the crystal may be unstable against one.", "Its volume ends 10% smaller than in the measured structure from which it began. The calculation leaves out thermal and zero-point expansion.", "The strongest bonds, judged by their lengths, form separate C₅H₁₂ON₂ groups, and the shortest contact between those is H–H at 2.26 Å. Between atoms other than H it is C–C at 3.27 Å.", "Another structure of this formula, a measured one (COD 1100992) in space group P2_1/c, made of separate C₅H₁₂ON₂ molecules whose atoms are bonded differently, lies 73 meV per atom below the crystal. That structure has a formation energy of −0.321 eV per atom and 7.8 Å³ per atom, and is listed with 80 atoms in its primitive cell. On its own mesh of k-points, that structure's gap is 5.4 eV in r²SCAN+rVV10.", "The relaxed crystal is itself among the listed phases, and the Materials Project or the COD lists a sample in its space group.", "No moments survive from a start with parallel spins.", "The band gap is indirect, from the zone-boundary point k = (0.5, 0.5, −0.5) to Γ. The least direct gap lies at Γ. Here k is in the reciprocal axes of the conventional cell."]}, "run_times": {"relaxation_and_ground_state": ["The learned potential PET-MAD, first guess at the structure, which DFT may not use (40 atoms): 25 s on 4 vCPUs (AMD EPYC).", "r²SCAN+rVV10 single point, 2 runs (40 atoms, 30 k-points, spin-polarised): 5 to 7 s each on 16 vCPUs (AMD EPYC).", "r²SCAN+rVV10 relaxation, 5 runs (40 atoms): from 7 s (36 k-points, 2 steps) to 14 s (30 k-points, 11 steps) on 16 vCPUs (AMD EPYC), summing to 50 s.", "r²SCAN+rVV10 single point with band energies, 3 runs (40 atoms, 36 k-points): from 7 s (bands at 27 k-points) to 8 s (bands at 79 k-points) on 16 vCPUs (AMD EPYC), summing to 22 s.", "Together these used 24 vCPU-minutes."]}}